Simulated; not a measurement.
{"reaction": "Zn(acac)2(C2H4) → Zn(acac)2 + C2H4", "what": "Loss of C2H4 from bis(acetylacetonato)(ethylene)zinc as a neutral molecule, in the gas", "ligands": {"acac": "acetylacetonato", "C2H4": "ethylene"}, "about": "Each species is calculated as one uncharged molecule in vacuum, in its lowest form found, whatever its form in a real solid, liquid or vapour. Molecules are chosen to fill series, and some have never been made.", "series": ["Loss of L from Zn(acac)2L as a neutral molecule, in the gas", "Loss of C2H4 from Zn(C2H4)Z2 as a neutral molecule, in the gas"], "method": {"program": "The DFT code, in Gaussian basis sets, with all electrons and scalar relativity (X2C).", "structures": "Shapes, conformers and spins were searched with the learned potential OrbMol-v2. The lowest few of each spin were then relaxed in PBE0-D3(BJ), which also gave the harmonic vibrations. That used x2c-TZVPPall on C and H, and the energies' basis on other atoms.", "energies": "Single points on those structures, each with a search for lower electronic states, in x2c-TZVPPall (quadruple zeta from K on) with added diffuse functions, and with no counterpoise correction. Open shells are unrestricted, and so is a singlet where that lowers it. Each species has the spin that is lowest in ωB97M-V, which is the main method. ωB97M(2) is a double hybrid.", "CCSD(T)": "On restricted Hartree–Fock orbitals, in x2c-TZVPPall, plus MP2's change on going to x2c-QZVPPall with added diffuse functions. Hf to Hg instead have cc-pwCVTZ-PP and cc-pwCVQZ-PP, with core potentials. The valence is correlated, with any shells just under it, and the rest is frozen. It isn't extrapolated to a complete basis.", "thermal_terms": "An ideal gas at 1 bar, of rigid rotors with PBE0-D3(BJ)'s unscaled harmonic vibrations. The entropy of modes under about 100 cm⁻¹ is damped by Grimme's formula. Only one conformer counts, so entropies and free energies of floppy molecules are rough. All the methods share these terms, and the spin–orbit shift.", "charges_and_bond_orders": "Intrinsic charges and spin populations come from the DFT code's own form of intrinsic atomic orbitals, and bond orders are Wiberg–Mayer indices in similar orbitals.", "spin_orbit_coupling": "Only degenerate radicals' first-order lowering is counted, from their PBE0 orbitals, or for a free atom from the DFT code's built-in PBE atom."}, "check_against_measurements": "This reaction counts as unchecked, as the check had too few cases like it. On 25 measured binding enthalpies of neutral ligands (mostly CO on transition metals, and amines and ethers on group 13), ωB97M-V is off by a mean of 13 kJ/mol (12%), and misses the marks that were set beforehand.", "check_of_the_search": "Of 139 random reactions that were searched again, with 2.5 times the effort and other random starts, 0 of 263 species and 2 of 32 saddles came out over 4 kJ/mol lower. The largest fall in a barrier was 41 kJ/mol (13%). The reaction enthalpies moved by a mean of 0.1 kJ/mol (0.04%). That leaves out 1 whose repeat hadn't ended.", "products_less_reactants": {"enthalpy_at_298_K_kJ_per_mol": {"ωB97M-V": 12.5, "PBE0-D3(BJ)": 11.6, "r²SCAN-D4": 12.1, "ωB97M(2)": 11.5, "CCSD(T)": 13.5}, "agreement": "The 5 values agree on its sign. They span 2 kJ/mol, or 16% of ωB97M-V's.", "its_parts_kJ_per_mol": {"ωB97M-V electronic energy": 17.5, "spin–orbit shift": 0.0, "PBE0-D3(BJ) zero-point energy": -2.5, "heating to 298 K": -2.6}, "PBE0-D3(BJ)_entropy_at_298_K_J_per_mol_K": 114, "ωB97M-V_Gibbs_energy_at_1_bar_kJ_per_mol": {"298 K": -21, "500 K": -48, "700 K": -75}, "D3(BJ)_dispersion's_part_of_PBE0's_value_kJ_per_mol": 15.4}, "the_broken_bond_in_PBE0-D3(BJ)": {"ligand": "C2H4", "binds": "not bonded to the centre", "distances_Å": {"Zn–C": [3.638, 3.638]}, "sum_of_those_bonds'_orders": 0.0, "ligand's_intrinsic_charge_e": -0.01, "ligand's_Bader_charge_e": 0.01, "electronic_energy_to_part_the_unrelaxed_fragments_kJ_per_mol": 17, "their_relaxation_afterwards_kJ_per_mol": {"the rest": 0, "the ligand": 0}}, "ceilings_on_the_rate": {"method": "A rough ceiling, as no path was searched: the equilibrium constant, times the rate at which the two products would rejoin if every collision of hard spheres 5 Å across did so, and at most kT/h. A barrier to rejoining, a change of spin or the need to line up makes the real rate lower, perhaps by powers of ten. It's the forward rate alone, in the high-pressure limit, so a small molecule at a reactor's pressure can be far slower, and a surface far faster. The rates aren't checked against measurements, and an error of 10 kJ/mol changes one 8-fold at 300 °C. The methods share their entropies, whose error can be tenfold too, and isn't in the spread.", "200 °C": "In every method it's at the cap that kT/h sets, 10^13.0 per s, so the energies don't limit it.", "300 °C": "In every method it's at the cap that kT/h sets, 10^13.1 per s, so the energies don't limit it.", "400 °C": "In every method it's at the cap that kT/h sets, 10^13.1 per s, so the energies don't limit it."}, "species": [{"species": "Zn(acac)2(C2H4)", "name": "bis(acetylacetonato)(ethylene)zinc", "formula": "C12H18O4Zn", "spin": "singlet", "starts_relaxed": {"by the learned potential": 56, "by DFT, until clearly higher": 3}, "in_PBE0-D3(BJ)": {"bonds_to_the_centre": [{"ligand": "acac", "count": 2, "binds": "by 2 of its 2 possible donor atoms", "distances_Å": {"Zn–O": [1.935, 1.936]}, "sum_of_those_bonds'_orders": 0.43, "ligand's_intrinsic_charge_e": -0.76}, {"ligand": "C2H4", "count": 1, "binds": "not bonded to the centre", "distances_Å": {"Zn–C": [3.638, 3.638]}, "sum_of_those_bonds'_orders": 0.0, "ligand's_intrinsic_charge_e": -0.01}], "angles_degrees": {"O–Zn–O": [96, 97, 115, 118]}, "centre's_charge_e": {"intrinsic": 1.53, "Bader": 1.39}, "dipole_moment_D": 0.12, "highest_filled_level_eV": -6.6, "orbital_gap_eV": 5.36, "zero_point_energy_kJ_per_mol": 729.2, "entropy_at_298_K_J_per_mol_K": 661, "strongest_harmonic_infrared_bands_[cm⁻¹,km/mol]": [[1449, 424], [1473, 145], [1509, 388], [1575, 904], [1646, 1199]], "atoms_Å": "Zn 0.000 0.000 0.000; C 3.681 2.003 0.000; C 2.438 1.327 -0.495; O 1.686 0.857 0.410; C 2.203 1.272 -1.874; C 1.086 0.709 -2.503; C 0.990 0.774 -3.998; O 0.113 0.139 -1.927; H 4.321 2.351 -0.809; H 4.236 1.312 0.636; H 3.394 2.852 0.624; H 2.948 1.721 -2.513; H 0.099 1.346 -4.268; H 1.865 1.231 -4.456; H 0.854 -0.234 -4.391; C -3.540 0.692 2.158; C -2.354 -0.023 1.582; O -1.594 0.693 0.862; C -2.177 -1.380 1.869; C -1.128 -2.189 1.412; C -1.096 -3.632 1.820; O -0.174 -1.818 0.669; H -4.166 0.044 2.768; H -3.190 1.532 2.761; H -4.133 1.110 1.343; H -2.917 -1.848 2.500; H -0.155 -3.834 2.335; H -1.930 -3.905 2.463; H -1.110 -4.253 0.922; C -0.992 3.295 -1.181; C -0.273 3.626 -0.121; H -0.781 3.706 -2.162; H -1.811 2.590 -1.106; H 0.556 4.321 -0.190; H -0.483 3.201 0.853"}}, {"species": "Zn(acac)2", "name": "bis(acetylacetonato)zinc", "formula": "C10H14O4Zn", "spin": "singlet", "starts_relaxed": {"by the learned potential": 32, "by DFT, until clearly higher": 1}, "in_PBE0-D3(BJ)": {"bonds_to_the_centre": [{"ligand": "acac", "count": 2, "binds": "by 2 of its 2 possible donor atoms", "distances_Å": {"Zn–O": [1.937, 1.938]}, "sum_of_those_bonds'_orders": 0.42, "ligand's_intrinsic_charge_e": -0.77}], "angles_degrees": {"O–Zn–O": [97, 116]}, "centre's_charge_e": {"intrinsic": 1.53, "Bader": 1.39}, "dipole_moment_D": 0.0, "highest_filled_level_eV": -6.66, "orbital_gap_eV": 5.4, "zero_point_energy_kJ_per_mol": 592.5, "entropy_at_298_K_J_per_mol_K": 556, "strongest_harmonic_infrared_bands_[cm⁻¹,km/mol]": [[1449, 467], [1474, 150], [1509, 410], [1575, 941], [1645, 1249]], "atoms_Å": "Zn 0.000 0.000 0.000; C -3.290 -1.869 1.816; C -2.188 -0.886 1.556; O -1.479 -1.131 0.536; C -2.027 0.196 2.430; C -1.056 1.200 2.333; C -1.033 2.287 3.365; O -0.166 1.290 1.436; H -2.858 -2.865 1.930; H -3.947 -1.903 0.944; H -3.874 -1.622 2.700; H -2.718 0.263 3.258; H -1.147 3.251 2.867; H -1.812 2.171 4.115; H -0.056 2.292 3.852; C 3.704 -1.571 -1.196; C 2.396 -0.840 -1.245; O 1.721 -0.873 -0.173; C 2.026 -0.195 -2.431; C 0.846 0.528 -2.646; C 0.616 1.155 -3.988; O -0.078 0.715 -1.800; H 4.316 -1.150 -0.395; H 3.518 -2.616 -0.940; H 4.250 -1.519 -2.135; H 2.716 -0.262 -3.259; H 0.484 2.231 -3.859; H 1.431 0.969 -4.685; H -0.316 0.767 -4.406"}}, {"species": "C2H4", "name": "ethylene", "formula": "C2H4", "smiles": "C=C", "spin": "singlet"}], "notes_on_the_results": {"remarks": ["In the lowest form found, C2H4 is only loosely held, over 1.3 times the sum of the covalent radii from the centre."]}, "run_times": ["search over shapes, conformers and spins, with the learned potential OrbMol-v2, 3 runs (6 to 35 atoms): 14 to 640 s each on 4 vCPUs (AMD EPYC).", "PBE0-D3(BJ) relaxations and vibrations, in the DFT code, 2 runs (29 to 35 atoms): 352 to 665 s each on 16 vCPUs (AMD EPYC).", "single points in four functionals, with PBE0's charges and bond orders, in the DFT code, 2 runs (29 to 35 atoms): 192 to 257 s each on 16 vCPUs (AMD EPYC).", "PBE0-D3(BJ) relaxations and vibrations, in the DFT code (6 atoms): 10 s on 4 vCPUs (AMD EPYC).", "single points in four functionals, with PBE0's charges and bond orders, in the DFT code (6 atoms): 17 s on 4 vCPUs (AMD EPYC).", "CCSD(T) in a triple-zeta basis, and MP2 in a quadruple-zeta one, in the DFT code, 2 runs (29 to 35 atoms): 56 to 101 s each on one H200.", "CCSD(T) in a triple-zeta basis, and MP2 in a quadruple-zeta one, in the DFT code (6 atoms): 5 s on 4 vCPUs (AMD EPYC).", "PBE0-D3(BJ) single points of the two unrelaxed fragments, in the DFT code (29 atoms): 21 s on 16 vCPUs (AMD EPYC)."]}